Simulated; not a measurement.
{"formula": "Tl2SrNpF8", "space_group": "Pmmm", "property": "magnetic ground state among collinear orders", "method": {"name": "r²SCAN", "program": "dft", "known_error": "On compounds of Ce, Yb and the actinides in our tests, it told rightly whether a magnet has a net moment or is an antiferromagnet in 29 of 41, and gave moments to 30 of 43 that have no magnetic order."}, "notes": ["The moments are spins alone, and a site's is that within a sphere whose radius is about 0.4 of its atom's shortest bond.", "The values with spin–orbit coupling rest on a further run, with no atom moved and the spins started along c. All the others leave it out. A small change in an actinide's spin doesn't show that the coupling matters little.", "A partly filled 5f shell has several states in r²SCAN, and a calculation can end in one that is up to 0.1 eV per atom above the lowest, with another gap and another ranking of the magnetic orders.", "The moments on neptunium are the spins alone, without the orbital moment, which opposes the spin and is usually as large or larger. The real moments on neptunium, and their order, may be quite different, or they may vanish.", "r²SCAN puts the filled 5f levels of neptunium too high and the empty ones too low, so the real gap may be much wider than r²SCAN's, as it was by 1.5 to 2 eV in our tests of three dioxides."], "caution": "Some of these results are doubtful; see the notes after them.", "structure": {"cell": {"a": 4.002, "b": 6.617, "c": 8.115}, "sites": [["Tl", "2q", 0, 0, 0.2383], ["Sr", "1f", 0.5, 0.5, 0], ["Np", "1h", 0.5, 0.5, 0.5], ["F", "2m", 0, 0.2788, 0], ["F", "2n", 0, 0.3149, 0.5], ["F", "4v", 0.5, 0.3031, 0.279]], "relaxed_in": "r²SCAN", "starting_structure": "a calculated one from the Alexandria database"}, "values": {"magnetic_order": "ferromagnetic", "kind_of_order_is_decided_in_this_method": false, "net_moment_μB_per_formula_unit": 3.0, "magnetisation_T": 0.16, "site_moments_μB": {"Np": 2.61}, "with_spin_orbit": {"sizes_of_spin_moments_μB": {"Np": 2.49}, "net_spin_moment_μB_per_formula_unit": 2.88}, "without_it_on_the_same_k_points": {"sizes_of_spin_moments_μB": {"Np": 2.61}, "net_spin_moment_μB_per_formula_unit": 3.0}, "list_of_orders": [{"order": "spins opposed in none of the Np–Np pairs at 4.00 Å, none at 6.62 Å and all at 8.12 Å", "energy_meV_per_magnetic_atom": 0.0}, {"order": "parallel spins", "energy_meV_per_magnetic_atom": 0}, {"order": "spins opposed in none of the Np–Np pairs at 4.00 Å, all at 6.62 Å and none at 8.12 Å", "energy_meV_per_magnetic_atom": 0.0}, {"order": "spins opposed in none of the Np–Np pairs at 4.00 Å, all at 6.62 Å and all at 8.12 Å", "energy_meV_per_magnetic_atom": 0.0}, {"order": "spins opposed in all of the Np–Np pairs at 4.00 Å, none at 6.62 Å and half at 8.12 Å", "energy_meV_per_magnetic_atom": 1.2}]}, "ground_state": {"method": "r²SCAN", "program": "dft", "energy_above_hull_meV_per_atom": 23}, "notes_on_the_results": {"notes": ["By their coarse meshes of k-points, the list's energies can be several meV off.", "The magnetic order is undecided, since the lowest states are too close to rank with confidence. One of them has opposed spins and no net moment, and the values are for another.", "This is the lowest state found from ten collinear starts. The list's distances and energies, per Np, are from rougher runs with fewer k-points, on the structure relaxed from parallel spins. With the full k-points, and relaxed only where that promised a gain, the best other state lies within 0.1 meV per Np of it. In the rougher runs, an opposed order at +1.2 meV per Np has a gap in r²SCAN that is 0.14 eV wider than parallel spins'. The list leaves out further states, from +1.2 up."]}}